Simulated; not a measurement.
{"formula": "InGa2Sb3", "space_group": "Cc", "property": "self-trapping of a carrier as a small polaron", "of": {"carrier": "electron"}, "method": {"name": "r²SCAN+rVV10 supercell at one k-point, searched from several distortions in PBEsol, with the carrier's self-interaction avoided by taking its energy from an orbital of the distorted, neutral cell and its forces from a run with a twentieth of it", "program": "VASP 6.6.1, with our DFT code for the permittivities", "known_error": "In 34 cases in oxides and halides, of which only three were free holes, it agreed with measurement on whether a carrier traps itself."}, "notes": ["A starting distortion around a single atom was calculated for Ga and In, and for no other element.", "Only a few of the crystal's bonds and sites were distorted, so a trap elsewhere isn't ruled out.", "The values leave out spin–orbit coupling.", "The remaining notes are on the crystal's structure and ground state.", "The ground state's two gaps alone don't show whether spin–orbit coupling has inverted the bands.", "With spin–orbit coupling a gap in r²SCAN+rVV10 is usually too narrow, unless the bands are inverted, so it needn't be nearer the real one than the gap without."], "caution": "The crystal's structure or ground state is in some doubt; see the notes after the results.", "values": {"trapping_energy_eV": 0.0}, "structure": {"cell": {"a": 7.64, "b": 13.249, "c": 7.629, "beta": 109.3}, "sites": [["In", "4a", 0, 0.0855, 0], ["Ga", "4a", 0.0002, 0.4168, -0.0002], ["Ga", "4a", 0.4995, 0.246, 0.9993], ["Sb", "4a", 0.3652, 0.4079, 0.1119], ["Sb", "4a", 0.3684, 0.2412, 0.6294], ["Sb", "4a", 0.3898, 0.0817, 0.1312]], "relaxed_in": "r²SCAN+rVV10", "starting_structure": "a calculated one from the Alexandria database"}, "ground_state": {"method": "r²SCAN+rVV10", "program": "our DFT code", "energy_above_hull_meV_per_atom": 7, "magnetic_order": "none"}, "notes_on_the_results": {"notes": ["The supercell has 48 atoms, and its images lie 11.7 Å apart. In that cell, at one mean-value k-point, away from Γ, VASP relaxed three starting distortions with PBEsol, in which none bound the electron, and then the likeliest of them with r²SCAN+rVV10. In r²SCAN+rVV10, at that k-point, the undistorted cell's lowest empty orbital is 50% on Ga and 45% on Sb, counting only what lies within spheres about the atoms, which would miss much of it if it is s-like.", "No self-trapped electron was found. From the likeliest starting structure it spread too far to count as localised in both functionals, even when the forces that it exerts on the atoms were artificially increased. So the trapping energy is given as 0. A large polaron, wider than the cell, isn't ruled out.", "The remaining notes are on the crystal's structure and ground state.", "In r²SCAN+rVV10, a gap as narrow as this crystal's is often half the real one, or less."]}, "run_times": {"this_property": ["Our DFT code, r²SCAN single point, 2 runs (12 atoms): 6 s (3×3×3 k-mesh) and 38 s (5×5×5 k-mesh) on 4 vCPUs.", "Our DFT code, r²SCAN single point with band energies, 3 runs (12 atoms, 4×4×4 k-mesh): from 14 s (bands at 5 k-points) to 68 s (bands at 94 k-points) on 4 vCPUs, summing to 1.7 min.", "Our DFT code, r²SCAN DFPT permittivity and Born charges with their ground state (12 atoms, 3×3×3 k-mesh): 8.5 min on 4 vCPUs (AMD EPYC 9R45).", "Our DFT code, r²SCAN DFPT Γ-point phonons with their ground state (12 atoms, 3×3×3 k-mesh): 3.0 min on one H100 GPU."]}}